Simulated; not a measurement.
{"formula": "Ba4Nb2TeO12", "space_group": "R3m", "property": "point defect", "of": {"defect": "O vacancy", "site": ["O", "9b", 0.1695, 0.8305, 0.5023]}, "method": {"name": "DD-RSH-CAM supercell at one k-point, with the atoms held where r²SCAN left them after a search in PBEsol, and corrected for its size", "program": "VASP 6.6.1, with our DFT code for the band gap and the permittivities, and pydefect 0.10.1 for the correction", "known_error": "Seven anion vacancies' levels were 0.2 eV from measured ones on average."}, "notes": ["Charges from +2 to 0 were calculated, in a supercell of 57 atoms whose images lie 10.0 Å apart. There, at one mean-value k-point, away from Γ, VASP relaxed six defect structures with PBEsol, and then, with r²SCAN, the best at each charge that the defect held. A relaxation stops, often at its first step in the second functional, once it is predicted to gain under 4 meV more in the first or 8 meV in the second, and that gain is counted. One that runs out of steps may have up to 50 meV left. The size correction (after Kumagai and Oba) uses a static permittivity of 17 to 35 by axis. Of three sites it is on the one that is lowest at a charge of +2, by 0.97 and 0.97 eV in PBEsol. Its other charges were started only there, and on another site its levels may differ. Of the four sites that O has, only three were calculated.", "The remaining notes are on the crystal's structure and ground state.", "In a wide-gap oxide of Ti, V, Nb, Ta, Mo or W, the gap in r²SCAN is typically 0 to 15% below the measured edge of absorption, by our tests."], "caution": "Some of these results are doubtful; see the notes after them.", "values": {"host_band_gap_eV": 5.66, "stable_charges": null, "transition_levels": [{"charges": "+2/+1", "above_valence_band_eV": null, "below_conduction_band_eV": null}, {"charges": "+1/0", "above_valence_band_eV": null, "below_conduction_band_eV": null}]}, "structure": {"cell": {"a": 5.793, "c": 28.393}, "sites": [["Ba", "3a", 0, 0, 0], ["Ba", "3a", 0, 0, 0.1478], ["Ba", "3a", 0, 0, 0.4228], ["Ba", "3a", 0, 0, 0.576], ["Nb", "3a", 0, 0, 0.2854], ["Nb", "3a", 0, 0, 0.8642], ["Te", "3a", 0, 0, 0.7063], ["O", "9b", 0.161, 0.839, 0.7402], ["O", "9b", 0.1695, 0.8305, 0.5023], ["O", "9b", 0.1711, 0.8289, 0.9172], ["O", "9b", 0.1721, 0.8279, 0.3299]], "relaxed_in": "r²SCAN", "starting_structure": "a guess, made by putting other elements into another crystal's structure, and relaxing or resizing it with learned potentials"}, "ground_state": {"method": "r²SCAN", "program": "our DFT code", "energy_above_hull_meV_per_atom": 1, "magnetic_order": "none"}, "notes_on_the_results": {"notes": ["VASP then ran DD-RSH-CAM on three of the defect's structures and on the perfect cell, with the atoms held. Those are the states that were stable in r²SCAN or might become so, and the hybrid hasn't tested any other charge. The valence-band top is the perfect cell's highest level, moved by r²SCAN's step from its k-point to the true top, and the gap of 5.7 eV is DD-RSH-CAM's by our DFT code. These values leave out spin–orbit coupling, which narrows the ground state's gap by 0.02 eV. DD-RSH-CAM's share of exact exchange falls from 100% at short range to 23% at long range, which is the inverse of the crystal's electronic permittivity, and is half way between at 0.3 Å. Where a band edge is made of d levels whose shell isn't full, DD-RSH-CAM's gap can be far too wide: by 1 to 3 eV in the monoxides from MnO to NiO (Liu et al., 2020, J. Phys.: Condens. Matter 32, 015502). In our tests it is 0.7 eV too wide in TiO₂, whose shell is empty, and in LiCoO₂, whose cobalt has no moment, it is 6.5 eV where HSE06 gives 4.2.", "The study in r²SCAN has these doubts. An electron traps itself beside it by 1.05 eV, and in the perfect crystal by 1.24 eV, so the defect hardly binds it, and the energy and levels at a charge of +1 aren't counted. The hybrid ran only on its structures, so a level beside a charge of +1 isn't settled here either.", "As the Fermi level rises through the gap, the defect's charge seems to go from +2 to +1, then 0. (+2/+1) isn't settled, and came out 4.15 eV above the valence-band top and 1.51 eV below the conduction-band bottom. (+1/0) isn't settled: at a charge of 0, a further electron may well be held like the one before it, but this method can't show by how much. It isn't known whether the defect can turn negative.", "Counting from the valence-band top, the study from r²SCAN's energies, in HSE06's gap of 4.4 eV, has (+2/+1) at 3.38 eV; (+1/0) not settled. That puts (+2/+1) 1.05 eV below HSE06's conduction-band bottom. That study's energy at a charge of +1 isn't plain r²SCAN's, whose self-interaction tends to spread a carrier. The trapped electron's energy is taken from its orbital, as calculated in the same structure without that carrier. Not all of that study's levels are settled.", "At a charge of +2, its nearest Nb (at first 1.83 Å away) moves about 0.3 Å outwards. At a charge of +1, with one unpaired electron and 70% of the atoms' spin on one Nb, its nearest Nb (at first 1.83 Å away) moves about 0.25 Å outwards.", "At a charge of +2, DD-RSH-CAM leaves a force of 1.0 eV/Å, net of any in the perfect cell, on an atom, so that state might gain up to some tenths of an eV by relaxing. With self-interaction taken out, the study in r²SCAN traps an electron 1.05 eV from the conduction-band bottom, at a charge of +1. Methods can differ by half an eV or more on such a carrier, even on one structure."]}, "run_times": {"this_property": ["Our DFT code, r²SCAN DFPT permittivity and Born charges with their ground state (19 atoms, 32 k-points, further k-points of its own for the field's response): 22 s on 16 vCPUs (AMD EPYC).", "Our DFT code, RPA@r²SCAN dielectric matrix at one q-point with its ground state (19 atoms, 4 k-points, 1,147 empty bands, 150 eV screening cutoff): 20 s on 16 vCPUs (AMD EPYC).", "Our DFT code, DD-RSH-CAM single point (19 atoms, 25 k-points): 40 s on 16 vCPUs (AMD EPYC).", "Our DFT code, DD-RSH-CAM's screened stand-in single point with band energies (19 atoms, 25 k-points, bands at 3 k-points): 2.2 min on 16 vCPUs (AMD EPYC).", "Our DFT code, r²SCAN single point (19 atoms, 32 k-points): 12 s on 4 vCPUs (AMD EPYC).", "Our DFT code, HSE06 single point with band energies (19 atoms, 25 k-points, bands at 3 k-points): 44 s on 16 vCPUs (AMD EPYC).", "Our DFT code, r²SCAN single point with band energies (19 atoms, 64 k-points, bands at 4 k-points): 14 s on 4 vCPUs (AMD EPYC).", "Our DFT code, r²SCAN DFPT Γ-point phonons, permittivity and Born charges with their ground state (19 atoms, 32 k-points, further k-points of its own for the field's response): 43 s on 16 vCPUs (AMD EPYC).", "pydefect, finite-size charge corrections, 13 runs: 2 to 5 s each on 4 vCPUs, summing to 34 s.", "Its runs, timed or not, include those on the perfect crystal, and the semilocal search for the defect's structures."]}}